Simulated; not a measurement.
{"formula": "Sr6Pd5O15", "space_group": "C2", "property": "point defect", "of": {"defect": "interstitial H"}, "method": {"name": "r²SCAN supercell at one k-point, searched from several starting structures in PBEsol, corrected for its size, and set against HSE06's band edges", "program": "VASP 6.6.1, with our DFT code for the band edges and the permittivity, and pydefect 0.10.1 for the correction"}, "notes": ["Charges from +1 to −1 were calculated, in a supercell of 52 atoms whose images lie 9.5 Å apart. There, at one mean-value k-point, away from Γ, VASP relaxed twelve defect structures with PBEsol, and then, with r²SCAN, the best at each charge that the defect held. A relaxation stops, often at its first step in the second functional, once it is predicted to gain under 4 meV more in the first or 8 meV in the second, and that gain is counted. One that runs out of steps may have up to 50 meV left. The size correction (after Kumagai and Oba) uses a static permittivity of 15 to 20 by axis.", "The remaining notes are on the crystal's structure and ground state.", "In our tests on compounds of Rh, Ir, Pd, Pt or Au with oxygen or a halogen, the gap in r²SCAN was typically 30 to 50% narrower than HSE06's, which may itself be too wide."], "caution": "Some of these results are doubtful; see the notes after them.", "values": {"host_band_gap_eV": 2.55, "stable_charges": [1, 0, -1], "transition_levels": [{"charges": "+1/0", "above_valence_band_eV": 1.71, "below_conduction_band_eV": 0.84}, {"charges": "0/-1", "above_valence_band_eV": 2.33, "below_conduction_band_eV": 0.22}], "formation_energy_with_fermi_level_at_valence_band_top_eV": {"+1": -0.78, "0": 0.93, "-1": 3.26}, "formation_energy_with_fermi_level_in_mid_gap_eV": 0.5, "growth_for_these_energies": {"chemical_potentials_from_elements_at_0_K_eV": {"H": -1.56}, "in_equilibrium_with": ["the phases into which the crystal would decompose, in its place", "solid Sr₂Pd₃O₈ from Alexandria", "solid Sr₇Pd₄O₁₅ (structure by analogy)", "solid Sr₃Pd₂O₆ (structure by analogy)", "solid Sr(OH)₂ from the Materials Project"]}, "unpaired_electrons": {"+1": 0, "0": 1, "-1": 0}}, "structure": {"cell": {"a": 10.645, "b": 9.627, "c": 7.097, "beta": 98.26}, "sites": [["Sr", "2a", 0, 0, 0], ["Sr", "2b", 0, 0.8209, 0.5], ["Sr", "4c", 0.1719, 0.3314, 0.8392], ["Sr", "4c", 0.1874, 0.4801, 0.3458], ["Pd", "2a", 0, 0.5992, 0], ["Pd", "4c", 0.0963, 0.1616, 0.403], ["Pd", "4c", 0.2065, 0.6687, 0.7898], ["O", "2b", 0, 0.3206, 0.5], ["O", "4c", 0.0328, 0.5903, 0.7254], ["O", "4c", 0.0791, 0.0869, 0.6609], ["O", "4c", 0.1119, 0.2435, 0.1483], ["O", "4c", 0.1395, 0.8477, 0.8505], ["O", "4c", 0.1875, 0.9988, 0.3027], ["O", "4c", 0.1918, 0.5991, 0.0462], ["O", "4c", 0.2275, 0.7345, 0.5205]], "relaxed_in": "r²SCAN", "starting_structure": "a guess, made by putting other elements into another crystal's structure, and relaxing or resizing it with learned potentials"}, "ground_state": {"method": "r²SCAN", "program": "our DFT code", "energy_above_hull_meV_per_atom": 10, "magnetic_order": "none"}, "notes_on_the_results": {"notes": ["Aligned by the mean electrostatic potential, HSE06's valence-band top lies 0.95 eV below r²SCAN's, and its conduction-band bottom 0.39 eV above r²SCAN's, whose gap is 1.21 eV with the supercell's settings. Unless it is said below, a deep level stays put while those edges move, so its depth changes by that edge's shift.", "At a charge of +1, it has 1 O at 1.00 Å. At a charge of 0, with one unpaired electron and 54% of the atoms' spin on one Pd, it has 1 O at 0.99 Å. At a charge of −1, it has 1 O at 1.06 Å, and one O atom has moved 1.0 Å towards it.", "By these energies the crystal can't form from O₂ at 1000 K and 1 bar (−1.10 eV for O), so, of the growths that its competing phases allow, the one that needs the least of that gas is taken, whether or not it is the best. These energies put the crystal 10 meV per atom above its competing phases of other formulas, which is within the functional's error, so it is taken as level with them, which narrows the chemical potentials' range or fixes them. From H₂ gas at 1000 K and 1 bar, whatever else that would form, H⁺ costs −1.63 eV with the Fermi level at the valence-band top.", "At a charge of 0 the defect can capture a hole from the valence-band top, which frees 1.71 eV. Its luminescence isn't settled, since with the atoms held the charge of +1 didn't stay on the defect, so these numbers are only for information. The atoms then move, by 2.4 amu^½ Å in mass-weighted distance, and give 0.92 eV to phonons, so the emission peaks at 0.79 eV. Of that relaxation, 0.19 eV is the correction for the cell's size, mostly for the ions' polarisation beyond it. The motion and its forces are only those within the cell. By the forces that set off that motion, the phonons' mean energy is 45 meV, and so the Huang–Rhys factor is 20. That makes the band 0.48 eV wide at half its height in the cold, and 0.57 eV at 300 K. The two states' parabolas cross 0.17 eV up, which is the classical barrier to capture without light. Any error in HSE06's gap passes into these energies.", "H is bonded at −1 as it is at +1, so it isn't a hydride there, and the two electrons are on the host.", "Steam and hydrogen's other gaseous compounds are counted only as solids at 0 K, so in a crystal that hydrogen reduces easily the true formation energy is higher. With the Fermi level less than 0.78 eV above the valence-band top its energy is below zero, so it would form until it had pushed the Fermi level back.", "The level (0/−1) lies inside r²SCAN's own conduction band, and would leave the gap if it moved with that edge to HSE06's. By this method, the last electron at a charge of −1 is bound hardly more deeply, if at all, than one that traps itself in the perfect crystal, which gains perhaps 0.74 eV with its self-interaction avoided. So it may belong or pass to the host, and that charge may not be stable. Only its likeliest places were calculated, so a lower one may have been missed. Only the nearest neighbours are listed, so longer bonds may be left out. In such a compound of Pd, HSE06's gap may be too wide as well as too narrow, and the levels' depths err with it. The edges' error also passes into the formation energies of charged states, and of those with a shallow or localised carrier."], "on_the_method": {"known_error": "This sort of defect wasn't checked systematically, but donors' levels deeper than 0.1 eV were 0.4 eV from measured ones on average, and anion vacancies' 0.6 eV; formation energies were 0.5 eV off for Schottky and Frenkel pairs, nearly all in halides, and a like calculation of neutral oxygen vacancies was 0.8 eV off."}}, "run_times": {"this_property": ["Our DFT code, r²SCAN single point (26 atoms, 30 k-points): 36 s on 4 vCPUs (Intel Xeon).", "Our DFT code, HSE06 single point with band energies (26 atoms, 50 k-points, bands at 1 k-point): 5.1 min on 16 vCPUs (Intel Xeon).", "Our DFT code, r²SCAN single point with band energies (26 atoms, 54 k-points, bands at 4 k-points): 18 s on 16 vCPUs (Intel Xeon).", "Our DFT code, r²SCAN DFPT Γ-point phonons, permittivity and Born charges with their ground state (26 atoms, 75 k-points, further k-points of its own for the field's response): 4.2 min on 16 vCPUs (Intel Xeon).", "pydefect, finite-size charge corrections, 14 runs: 2 to 4 s each on 4 vCPUs (Intel Xeon), summing to 35 s.", "Its runs, timed or not, include those on the perfect crystal, and any on an element, but not those behind its hull of competing phases."]}}